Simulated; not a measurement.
{"formula": "CaTa4N6", "space_group": "Cmcm", "property": "plasma frequency and Fermi velocity", "method": {"name": "r²SCAN", "program": "The DFT code and BoltzTraP2 26.3.1", "known_error": "In our tests on 28 metals, its plasma frequencies missed the measured ones by 13% in the median and were mostly too high, most of all in the magnets Fe and FeSn, at 1.7 and 2.6 times the measured."}, "notes": ["BoltzTraP2 interpolated the bands from 2671 irreducible k-points. The sums over the Fermi surface are at 300 K, without spin–orbit coupling. The plasma frequency is Drude's, unscreened. All electrons are taken to have one mean free path λ, which isn't calculated. Correlations that make electrons heavier are left out."], "values": {"plasma_frequency_eV": 2.83, "rms_fermi_velocity_1e5_m_per_s": 4.79, "resistivity_times_mean_free_path_1e-16_ohm_m2": 31.2, "lowest_plasma_frequency_eV": 0.92, "highest_plasma_frequency_eV": 4.15, "resistivity_times_mean_free_path_along_best_axis_1e-16_ohm_m2": 15.9, "resistivity_times_mean_free_path_along_worst_axis_1e-16_ohm_m2": 223}, "structure": {"cell": {"a": 3.066, "b": 10.255, "c": 15.952}, "sites": [["Ca", "4c", 0, 0.153, 0.25], ["Ta", "8f", 0, 0.1029, 0.635], ["Ta", "8f", 0, 0.3566, 0.5427], ["N", "4a", 0, 0, 0], ["N", "4c", 0, 0.8358, 0.25], ["N", "8f", 0, 0.2695, 0.0914], ["N", "8f", 0, 0.4649, 0.6528]], "relaxed_in": "r²SCAN", "starting_structure": "a calculated one from the Alexandria database"}, "ground_state": {"method": "r²SCAN", "program": "dft", "energy_above_hull_meV_per_atom": 59, "magnetic_order": "none"}, "notes_on_the_results": {"notes": ["The plasma frequency is 4.15 eV along a, 2.46 along b and 0.92 along c, with a root mean square of 2.83. On their own k-mesh, these sums have 0.15 states per eV and atom at the Fermi level.", "The resistivity times λ is 15.9 × 10⁻¹⁶ Ω m² along a, 34.9 along b and 223 along c, with a harmonic mean of 31.2."]}, "run_times": {"this_property": ["r²SCAN single point with band energies, 11 runs (22 atoms, 216 k-points): from 17 s (bands at 172 k-points) to 64 s (bands at 320 k-points) on 16 vCPUs, summing to 6.3 min.", "BoltzTraP2, band interpolation and Boltzmann transport, 5 runs (22 atoms, 8 bands): from 4 s (72 irreducible k-points) to 53 s (2,671 irreducible k-points) on 4 vCPUs (AMD EPYC), summing to 75 s.", "Together these used 1.8 vCPU-hours."]}}